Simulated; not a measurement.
{"formula": "TlBa2YCu2O7", "space_group": "P4/mmm", "property": "phonon spectrum", "method": {"name": "harmonic phonons by finite displacements in r²SCAN", "program": "Our DFT code for the forces and phonopy 4.13 for the interpolation, with our own scripts for the force constants and sums", "known_error": "In our tests of r²SCAN, 11 of 136 crystals with a measured structure had an imaginary mode, and in 7 crystals whose lowest mode was at 20i to 73i cm⁻¹, VASP's lay within 9 cm⁻¹ of it."}, "notes": ["The force constants are from frozen waves at 8 distinct wavevectors, on a superlattice that is at least 10 Å across.", "The LO–TO splitting is from Born charges and ε∞ found by perturbation theory in our DFT code with PBEsol+U, on the crystal as relaxed in PBEsol+U, with a U of 7 eV on Cu, so the longitudinal modes and the highest frequency are less sure than the rest.", "The optical frequencies at Γ are without the shift of the longitudinal modes.", "The zone's boundary is listed only where a wave doubles the cell.", "The dispersion's lines are in the reciprocal axes of the conventional cell, and run from Γ up to the wave that doubles the primitive cell. A point with * is interpolated, which is least sure for the lowest branches, and can make a real mode imaginary. At ζ = 0 the longitudinal modes have their shift for that direction.", "A negative frequency is an imaginary one.", "The vibrations are calculated without spin–orbit coupling, which can shift them with such heavy atoms.", "The remaining notes are on the crystal's structure and ground state.", "r²SCAN can choose the wrong magnetic order, or give one to a crystal that really has none."], "caution": "Some of these results are doubtful; see the notes after them.", "structure": {"cell": {"a": 3.842, "c": 12.591}, "sites": [["Tl", "1a", 0, 0, 0], ["Ba", "2h", 0.5, 0.5, 0.207], ["Y", "1d", 0.5, 0.5, 0.5], ["Cu", "2g", 0, 0, 0.3737], ["O", "1c", 0.5, 0.5, 0], ["O", "2g", 0, 0, 0.1649], ["O", "4i", 0, 0.5, 0.3865]], "relaxed_in": "r²SCAN", "starting_structure": "a calculated one from the Materials Project"}, "values": {"has_imaginary_modes": true, "most_imaginary_frequency_cm-1": -141, "most_imaginary_at": "Γ", "highest_frequency_cm-1": 632, "optical_frequencies_at_gamma_cm-1": [-141, -141, 63, 63, 67, 67, 83, 100, 100, 128, 135, 135, 140, 140, 183, 183, 192, 201, 240, 240, 258, 258, 313, 336, 347, 347, 374, 374, 406, 433, 468, 541, 585, 585, 593, 593], "highest_longitudinal_frequency_at_gamma_cm-1": 631, "frequencies_at_zone_boundary_cm-1": {"Z": [-141, -141, 33, 33, 34, 34, 53, 61, 86, 86, 94, 94, 128, 136, 136, 139, 157, 183, 183, 192, 206, 240, 240, 258, 258, 336, 347, 347, 374, 374, 396, 428, 433, 468, 565, 585, 585, 593, 593], "A": [-128, -128, 93, 93, 94, 96, 104, 122, 122, 137, 145, 145, 154, 155, 165, 171, 171, 221, 221, 224, 252, 252, 282, 282, 301, 301, 307, 307, 326, 326, 353, 411, 429, 432, 442, 500, 508, 595, 608], "M": [-128, -128, 88, 93, 93, 94, 112, 122, 122, 137, 145, 145, 151, 158, 163, 171, 171, 221, 221, 224, 253, 253, 282, 282, 301, 301, 307, 307, 326, 326, 350, 410, 432, 432, 442, 500, 508, 595, 607], "X": [21, 39, 63, 83, 85, 86, 91, 105, 108, 124, 127, 136, 139, 158, 186, 192, 207, 218, 218, 258, 265, 270, 272, 279, 280, 325, 326, 333, 356, 360, 378, 411, 417, 450, 494, 535, 547, 565, 578], "R": [21, 40, 58, 79, 85, 86, 103, 105, 117, 119, 122, 136, 139, 159, 186, 192, 199, 217, 220, 258, 265, 270, 270, 278, 282, 326, 334, 337, 345, 360, 390, 404, 411, 454, 494, 532, 549, 565, 578]}, "dispersion_cm-1": {"(ζ, 0, 0)": {"ζ = 0": [-141, -78, 0, 0, 0, 63, 65, 67, 67, 83, 101, 116, 128, 135, 135, 140, 140, 183, 192, 197, 201, 240, 240, 258, 276, 313, 336, 347, 374, 374, 392, 406, 433, 468, 541, 585, 585, 593, 631], "ζ = 1/4*": [-105, 37, 50, 55, 71, 78, 78, 92, 104, 109, 124, 134, 135, 158, 163, 166, 180, 181, 195, 229, 235, 249, 252, 263, 285, 302, 330, 338, 363, 368, 392, 415, 433, 438, 511, 567, 573, 581, 593], "ζ = 1/2": [21, 39, 63, 83, 85, 86, 91, 105, 108, 124, 127, 136, 139, 158, 186, 192, 207, 218, 218, 258, 265, 270, 272, 279, 280, 325, 326, 333, 356, 360, 378, 411, 417, 450, 494, 535, 547, 565, 578]}, "(ζ, ζ, 0)": {"ζ = 0": [-141, -78, 0, 0, 0, 63, 65, 67, 67, 83, 101, 116, 128, 135, 135, 140, 140, 183, 192, 197, 201, 240, 240, 258, 276, 313, 336, 347, 374, 374, 392, 406, 433, 468, 541, 585, 585, 593, 631], "ζ = 1/4": [-130, 32, 69, 71, 86, 91, 100, 104, 120, 123, 130, 130, 132, 166, 175, 184, 188, 207, 233, 241, 245, 250, 256, 273, 276, 302, 306, 311, 330, 373, 374, 422, 424, 469, 484, 494, 505, 608, 621], "ζ = 1/2": [-128, -128, 88, 93, 93, 94, 112, 122, 122, 137, 145, 145, 151, 158, 163, 171, 171, 221, 221, 224, 253, 253, 282, 282, 301, 301, 307, 307, 326, 326, 350, 410, 432, 432, 442, 500, 508, 595, 607]}, "(0, 0, ζ)": {"ζ = 0": [-141, -141, 0, 0, 0, 63, 63, 67, 67, 83, 101, 101, 128, 135, 135, 140, 155, 183, 183, 192, 206, 240, 240, 258, 258, 336, 347, 347, 374, 374, 394, 433, 439, 468, 564, 585, 585, 593, 593], "ζ = 1/4*": [-141, -141, 17, 17, 30, 50, 50, 76, 78, 78, 98, 98, 128, 136, 136, 140, 156, 183, 183, 192, 206, 240, 240, 258, 258, 336, 347, 347, 374, 374, 395, 430, 436, 468, 565, 585, 585, 593, 593], "ζ = 1/2": [-141, -141, 33, 33, 34, 34, 53, 61, 86, 86, 94, 94, 128, 136, 136, 139, 157, 183, 183, 192, 206, 240, 240, 258, 258, 336, 347, 347, 374, 374, 396, 428, 433, 468, 565, 585, 585, 593, 593]}}, "density_of_states": {"bin_width_cm-1": 40, "percent_of_modes": [1, 5, 13, 13, 8, 6, 13, 5, 7, 3, 6, 3, 4, 2, 3, 3], "percent_imaginary": 3.8}, "mean_frequency_cm-1": null, "zero_point_energy_meV_per_atom": null, "vibrational_entropy_J_per_K_mol_atoms": null, "isochoric_heat_capacity_J_per_K_mol_atoms": null}, "ground_state": {"method": "r²SCAN", "program": "our DFT code", "energy_above_hull_meV_per_atom": 0, "magnetic_order": "antiferromagnetic"}, "notes_on_the_results": {"notes": ["There are imaginary modes at 6 of the 8 wavevectors that were calculated. The lowest calculated mode is 141i cm⁻¹ at Γ. It has 78% of its kinetic energy on O and 21% on Tl, and moves the atoms mostly perpendicular to c. O moves furthest. So the crystal would distort at 0 K, unless zero-point motion prevents it. Heat can make such a structure stable, which harmonic phonons can't show.", "The sums over the modes don't count as values, since they need every mode to be real. With every imaginary mode, which is 3.8% of all, taken as a real one of the same size, the sums over the zone give a mean frequency of 257 cm⁻¹, a zero-point energy of 47.8 meV per atom, and at 298 K an entropy of 26.8 and a heat capacity of 21.4 J/(K·mol of atoms).", "The forces are those of its calculated antiferromagnetic order at 0 K.", "The remaining notes are on the crystal's structure and ground state.", "Without a U, the gap in r²SCAN of a compound with moments on an open d shell can be several times too narrow."]}, "run_times": {"this_property": ["Our DFT code, r²SCAN single point, 55 runs (spin-polarised): from 29 s (26 atoms, 144 k-points) to 7.1 min (52 atoms, 72 k-points) on 16 vCPUs, summing to 2.7 h.", "Our DFT code, PBEsol+U single point, 4 runs (26 atoms, spin-polarised): from 19 s (32 k-points) to 70 s (128 k-points) on 4 vCPUs (AMD EPYC), summing to 2.6 min.", "Our DFT code, PBEsol+U search for the lowest filling of the orbitals (26 atoms, 8 k-points, spin-polarised, light settings): 86 s on 4 vCPUs (AMD EPYC).", "Our DFT code, PBEsol+U relaxation (26 atoms, 64 k-points, spin-polarised, 7 steps): 29 s on 16 vCPUs (AMD EPYC).", "Our DFT code, PBEsol+U single point with band energies, 3 runs (26 atoms, 100 k-points, spin-polarised): from 17 s (bands at 24 k-points) to 28 s (bands at 59 k-points) on 16 vCPUs (AMD EPYC), summing to 62 s.", "Our DFT code, PBEsol+U DFPT permittivity and Born charges with their ground state (26 atoms, 100 k-points, further k-points of its own for the field's response, spin-polarised): 4.3 min on 16 vCPUs (Intel Xeon).", "phonopy, phonon spectrum and thermal properties from given force constants (13 atoms): 3 s on 4 vCPUs (AMD EPYC).", "phonopy, phonon density of states from given force constants (13 atoms): 3 s on 4 vCPUs (AMD EPYC).", "phonopy, phonon dispersion from given force constants (13 atoms): 2 s on 4 vCPUs (AMD EPYC).", "Together these used 46 vCPU-hours."]}}